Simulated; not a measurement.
{"formula": "Ca2Ag4Zn5", "space_group": "Fmmm", "property": "electric field gradients and quadrupole couplings", "method": {"name": "r²SCAN", "program": "dft", "known_error": "In our tests on 74 crystals, 83 quadrupole couplings of various elements lay typically 10% from the measured ones, and within 25% four times in five, though small ones can be far off."}, "notes": ["The gradients are for atoms at rest. Vzz is the tensor's principal value of largest size. A coupling is the size of eQVzz/h, for the isotope's tabulated quadrupole moment Q (Stone, IAEA, INDC(NDS)-0833, 2021). A site's number counts its element's sites in the structure's order."], "caution": "Some of these results are doubtful; see the notes after them.", "structure": {"cell": {"a": 5.395, "b": 9.217, "c": 17.261}, "sites": [["Ca", "8i", 0, 0, 0.3655], ["Ag", "16m", 0, 0.1625, 0.128], ["Zn", "4a", 0, 0, 0], ["Zn", "8e", 0.25, 0.25, 0], ["Zn", "8f", 0.25, 0.25, 0.25]], "relaxed_in": "r²SCAN", "starting_structure": "a calculated one from the Alexandria database"}, "values": {"sites": {"Ca": {"Vzz_1e21_V_per_m2": 3.08, "asymmetry": 0.0, "isotope": "43Ca", "quadrupole_coupling_size_MHz": 3.03, "highest_NQR_line_MHz": 0.65}, "Ag": {"Vzz_1e21_V_per_m2": -6.23, "asymmetry": 0.41}, "Zn1": {"Vzz_1e21_V_per_m2": 5.83, "asymmetry": 0.56, "Vzz_axis": "along a", "isotope": "67Zn", "quadrupole_coupling_size_MHz": 17.2, "highest_NQR_line_MHz": 4.89}, "Zn2": {"Vzz_1e21_V_per_m2": 4.43, "asymmetry": 0.03, "Vzz_axis": "at 62° to its shortest bond (to Zn)", "isotope": "67Zn", "quadrupole_coupling_size_MHz": 13.1, "highest_NQR_line_MHz": 3.92}, "Zn3": {"Vzz_1e21_V_per_m2": 7.51, "asymmetry": 0.65, "Vzz_axis": "along b", "isotope": "67Zn", "quadrupole_coupling_size_MHz": 22.1, "highest_NQR_line_MHz": 6.21}}}, "ground_state": {"method": "r²SCAN", "program": "dft", "energy_above_hull_meV_per_atom": 36, "magnetic_order": "none"}, "notes_on_the_results": {"notes": ["At Zn1, a coarser mesh of k-points changes the gradient by 6%.", "At Ca and Ag, a coarser mesh of k-points may change the gradient by up to a quarter, or by 0.04 × 10²¹ V/m² where it is small."]}, "run_times": {"this_property": ["r²SCAN single point with electric field gradients (11 atoms, 1,029 k-points): 16 s on 16 vCPUs (AMD EPYC).", "r²SCAN single point with electric field gradients (11 atoms, 405 k-points): 34 s on 4 vCPUs (AMD EPYC).", "Together these used 6.5 vCPU-minutes."]}}